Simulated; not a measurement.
{"series": "Ions by the loss of OMe from MMe2(OMe)2, in the gas", "what_changes": "the central atom, M", "about": "These values are gathered from the members' own records, and the series may have further members that aren't given here. A pair of members is compared in the methods that have both. The methods disagree on it if two put it in opposite orders, each by more than any stated margin, and it's otherwise too close to tell if one is within that margin. Signs are counted likewise. A percentage is null where the mean size is within the margin. Agreement between methods doesn't show that they're right.", "quantities": [{"quantity": "the threshold at 0 K of dissociative attachment, with the electron on what is lost, in eV", "methods_and_checks": ["A threshold is the least energy that an electron has to bring for the parts at rest, with no barrier or resonance calculated, and a negative one means that the step gives out energy. Single points in PySCF, in a triple-zeta basis with diffuse functions (quadruple zeta for CCSD(T)), on ωB97X-D3(BJ) structures, with a shared spin–orbit shift and, unless the value is vertical, zero-point energy. A member may never have been made. Each ion has the lowest form that any start reached. Other isomers weren't searched for, and may lie lower. Thresholds of attachment aren't checked against measurements."], "members": [{"member": "e⁻ + SiMe2(OMe)2 → SiMe2(OMe) + OCH3⁻", "ωB97M-V": 3.76, "PBE0-D3(BJ)": 3.5, "r²SCAN-D4": 3.46, "B2GP-PLYP-D3(BJ)": 3.68, "CCSD(T)": 3.73}, {"member": "e⁻ + GeMe2(OMe)2 → GeMe2(OMe) + OCH3⁻", "ωB97M-V": 2.54, "PBE0-D3(BJ)": 2.44, "r²SCAN-D4": 2.37, "B2GP-PLYP-D3(BJ)": 2.59, "CCSD(T)": 2.65}, {"member": "e⁻ + SnMe2(OMe)2 → SnMe2(OMe) + OCH3⁻", "ωB97M-V": 1.96, "PBE0-D3(BJ)": 1.86, "r²SCAN-D4": 1.79, "B2GP-PLYP-D3(BJ)": 1.98, "CCSD(T)": 2.06}], "agreement": {"margin": 0.05, "all methods": {"on_each_member's_sign": {"agree": 3, "disagree": 0}, "on_each_pair's_order": {"agree": 3, "disagree": 0}}, "PBE0-D3(BJ) against ωB97M-V": {"on_each_member's_sign": {"agree": 3, "disagree": 0}, "on_each_pair's_order": {"agree": 3, "disagree": 0}, "mean_difference": -0.153, "mean_absolute_difference_as_percent_of_the_mean_size": 5.6, "mean_absolute_difference_in_changes_between_members_as_percent_of_their_mean_size": 8.9}, "r²SCAN-D4 against ωB97M-V": {"on_each_member's_sign": {"agree": 3, "disagree": 0}, "on_each_pair's_order": {"agree": 3, "disagree": 0}, "mean_difference": -0.213, "mean_absolute_difference_as_percent_of_the_mean_size": 7.7, "mean_absolute_difference_in_changes_between_members_as_percent_of_their_mean_size": 7.2}, "B2GP-PLYP-D3(BJ) against ωB97M-V": {"on_each_member's_sign": {"agree": 3, "disagree": 0}, "on_each_pair's_order": {"agree": 3, "disagree": 0}, "mean_difference": -0.00333, "mean_absolute_difference_as_percent_of_the_mean_size": 1.8, "mean_absolute_difference_in_changes_between_members_as_percent_of_their_mean_size": 7.2}, "CCSD(T) against ωB97M-V": {"on_each_member's_sign": {"agree": 3, "disagree": 0}, "on_each_pair's_order": {"agree": 3, "disagree": 0}, "mean_difference": 0.06, "mean_absolute_difference_as_percent_of_the_mean_size": 2.9, "mean_absolute_difference_in_changes_between_members_as_percent_of_their_mean_size": 7.8}}}, {"quantity": "the threshold at 0 K of dissociative ionisation, in eV", "methods_and_checks": ["A threshold is the least energy that an electron has to bring for the parts at rest, with no barrier or resonance calculated, and a negative one means that the step gives out energy. Single points in PySCF, in a triple-zeta basis with diffuse functions (quadruple zeta for CCSD(T)), on ωB97X-D3(BJ) structures, with a shared spin–orbit shift and, unless the value is vertical, zero-point energy. A member may never have been made. Each ion has the lowest form that any start reached. Other isomers weren't searched for, and may lie lower. The check that follows covers only the members that are marked as within it. On 16 measured thresholds of dissociative ionisation (of halomethanes, three hydrides and three carbonyls), ωB97M-V is off by a mean of 0.25 eV (2.1%), which passes the limit of 3% that was set beforehand, as do its trends."], "members": [{"member": "e⁻ + SiMe2(OMe)2 → SiMe2(OMe)⁺ + OCH3 + 2 e⁻", "ωB97M-V": 11.05, "PBE0-D3(BJ)": 10.91, "r²SCAN-D4": 10.92, "B2GP-PLYP-D3(BJ)": 11.09, "CCSD(T)": 11.27}, {"member": "e⁻ + GeMe2(OMe)2 → GeMe2(OMe)⁺ + OCH3 + 2 e⁻", "ωB97M-V": 10.29, "PBE0-D3(BJ)": 10.14, "r²SCAN-D4": 10.16, "B2GP-PLYP-D3(BJ)": 10.36, "CCSD(T)": 10.51}, {"member": "e⁻ + SnMe2(OMe)2 → SnMe2(OMe)⁺ + OCH3 + 2 e⁻", "ωB97M-V": 9.95, "PBE0-D3(BJ)": 9.75, "r²SCAN-D4": 9.77, "B2GP-PLYP-D3(BJ)": 9.95, "CCSD(T)": 10.12}], "agreement": {"margin": 0.05, "all methods": {"on_each_member's_sign": {"agree": 3, "disagree": 0}, "on_each_pair's_order": {"agree": 3, "disagree": 0}}, "PBE0-D3(BJ) against ωB97M-V": {"on_each_member's_sign": {"agree": 3, "disagree": 0}, "on_each_pair's_order": {"agree": 3, "disagree": 0}, "mean_difference": -0.163, "mean_absolute_difference_as_percent_of_the_mean_size": 1.6, "mean_absolute_difference_in_changes_between_members_as_percent_of_their_mean_size": 5.5}, "r²SCAN-D4 against ωB97M-V": {"on_each_member's_sign": {"agree": 3, "disagree": 0}, "on_each_pair's_order": {"agree": 3, "disagree": 0}, "mean_difference": -0.147, "mean_absolute_difference_as_percent_of_the_mean_size": 1.4, "mean_absolute_difference_in_changes_between_members_as_percent_of_their_mean_size": 4.5}, "B2GP-PLYP-D3(BJ) against ωB97M-V": {"on_each_member's_sign": {"agree": 3, "disagree": 0}, "on_each_pair's_order": {"agree": 3, "disagree": 0}, "mean_difference": 0.0367, "mean_absolute_difference_as_percent_of_the_mean_size": 0.4, "mean_absolute_difference_in_changes_between_members_as_percent_of_their_mean_size": 6.4}, "CCSD(T) against ωB97M-V": {"on_each_member's_sign": {"agree": 3, "disagree": 0}, "on_each_pair's_order": {"agree": 3, "disagree": 0}, "mean_difference": 0.203, "mean_absolute_difference_as_percent_of_the_mean_size": 1.9, "mean_absolute_difference_in_changes_between_members_as_percent_of_their_mean_size": 4.5}}}, {"quantity": "the threshold at 0 K of dissociative attachment, with the electron on what remains, in eV", "methods_and_checks": ["A threshold is the least energy that an electron has to bring for the parts at rest, with no barrier or resonance calculated, and a negative one means that the step gives out energy. Single points in PySCF, in a triple-zeta basis with diffuse functions (quadruple zeta for CCSD(T)), on ωB97X-D3(BJ) structures, with a shared spin–orbit shift and, unless the value is vertical, zero-point energy. A member may never have been made. Each ion has the lowest form that any start reached. Other isomers weren't searched for, and may lie lower. Thresholds of attachment aren't checked against measurements."], "members": [{"member": "e⁻ + SiMe2(OMe)2 → SiMe2(OMe)⁻ + OCH3", "ωB97M-V": 4.19, "PBE0-D3(BJ)": 4.05, "r²SCAN-D4": 4.06, "B2GP-PLYP-D3(BJ)": 4.32, "CCSD(T)": 4.27}, {"member": "e⁻ + GeMe2(OMe)2 → GeMe2(OMe)⁻ + OCH3", "ωB97M-V": 2.44, "PBE0-D3(BJ)": 2.38, "r²SCAN-D4": 2.32, "B2GP-PLYP-D3(BJ)": 2.61, "CCSD(T)": 2.62}, {"member": "e⁻ + SnMe2(OMe)2 → SnMe2(OMe)⁻ + OCH3", "ωB97M-V": 1.48, "PBE0-D3(BJ)": 1.4, "r²SCAN-D4": 1.34, "B2GP-PLYP-D3(BJ)": 1.56, "CCSD(T)": 1.61}], "agreement": {"margin": 0.05, "all methods": {"on_each_member's_sign": {"agree": 3, "disagree": 0}, "on_each_pair's_order": {"agree": 3, "disagree": 0}}, "PBE0-D3(BJ) against ωB97M-V": {"on_each_member's_sign": {"agree": 3, "disagree": 0}, "on_each_pair's_order": {"agree": 3, "disagree": 0}, "mean_difference": -0.0933, "mean_absolute_difference_as_percent_of_the_mean_size": 3.5, "mean_absolute_difference_in_changes_between_members_as_percent_of_their_mean_size": 3.0}, "r²SCAN-D4 against ωB97M-V": {"on_each_member's_sign": {"agree": 3, "disagree": 0}, "on_each_pair's_order": {"agree": 3, "disagree": 0}, "mean_difference": -0.13, "mean_absolute_difference_as_percent_of_the_mean_size": 4.8, "mean_absolute_difference_in_changes_between_members_as_percent_of_their_mean_size": 0.7}, "B2GP-PLYP-D3(BJ) against ωB97M-V": {"on_each_member's_sign": {"agree": 3, "disagree": 0}, "on_each_pair's_order": {"agree": 3, "disagree": 0}, "mean_difference": 0.127, "mean_absolute_difference_as_percent_of_the_mean_size": 4.7, "mean_absolute_difference_in_changes_between_members_as_percent_of_their_mean_size": 3.3}, "CCSD(T) against ωB97M-V": {"on_each_member's_sign": {"agree": 3, "disagree": 0}, "on_each_pair's_order": {"agree": 3, "disagree": 0}, "mean_difference": 0.13, "mean_absolute_difference_as_percent_of_the_mean_size": 4.8, "mean_absolute_difference_in_changes_between_members_as_percent_of_their_mean_size": 3.7}}}]}